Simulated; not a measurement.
{"material": "amorphous SiO₂/largely crystalline HfO₂ with an oxide layer of 75% Sn and 25% Ga", "family": "dipole layers between amorphous silica and largely crystalline hafnia", "design": {"dopant": "Sn", "codopant": "Ga", "share": 25}, "added_cations_1e14_per_cm2": {"Ga": 1.81, "Sn": 5.44}, "method": "Learned potentials made this structure. NEP89 quenched the two films, and PET-MAD relaxed them, and then, with every mass set to 25 u, melted the middle of the stack at 5000 K, held it at 3200 K for 4.5 ps, cooled it to 1400 K in 9 ps and then to 100 K, and relaxed it. r²SCAN at 500 eV (PAW, Γ point, dipole correction) then relaxed it for up to 12 steps, towards 0.12 eV/Å. Atoms tagged 0 stayed where the potentials put them, and those tagged 2 moved as one body. The undoped stacks' and crystalline oxides' values were calculated beforehand in the DFT code, with the same PAW files. A threshold shift is the vacuum step of a blank, which is the same stack with a layer of HfO₂, less this stack's.", "check_against_measurements": "This method missed its check: for six elements, differences between mean shifts were 0.32 V off, where 0.25 was allowed and predicting no change gives 0.44. That supports a large change's direction, and not its size. The other quantities are unchecked. No measured shift was compared for Ga. No measured shift was compared for Sn.", "limits": "There is no silicon channel, gate metal or fixed charge, and the layer was put at the interface by hand. The potentials have no explicit long-range electrostatics. PET-MAD's energies favour large dipoles more than r²SCAN's do, so it probably exaggerates differences between layers. The slab's free faces can set its gap. The melt's height is fixed by an assumed volume for each oxide, which the added thickness mostly repeats.", "note": "This is one small glass. Its step scatters from glass to glass by 0.6 to 1.2 V, depending on the layer, so only the mean of many is a prediction. A state's shares are as the DFT code divides it among the atoms, and another division would give other shares.", "zero_of_the_shifts": "The blank only adds HfO₂ to HfO₂, which should shift nothing, yet its vacuum step lies 0.26 ± 0.05 V from that of the stack with no layer, for an unknown cause. So the zero of these shifts is unsure by about that much, and those from the blank were mostly more negative than the measured ones.", "threshold_shift_of_all_cells_V": {"mean": 0.114, "standard_error": 0.069, "cells": 120, "mean_from_the_stack_with_no_layer": 0.375}, "r2SCAN": {"vacuum_step_hafnia_less_silica_eV": -1.234, "slab_gap_eV": 2.069, "highest_filled_state_shares": {"O": 0.96, "Si": 0.0, "Hf": 0.03, "Sn": 0.01, "Ga": 0.0}, "lowest_empty_state_shares": {"O": 0.58, "Si": 0.02, "Hf": 0.02, "Sn": 0.34, "Ga": 0.03}, "threshold_shift_V": -0.188, "largest_force_left_eV_per_angstrom": 0.089, "dopants": {"Ga": {"effective_coordination_number": 3.79, "oxygen_bond_angstrom": 1.828, "share_of_its_oxygens_on_Si": 0.57, "share_of_its_oxygens_on_Hf": 0.29}, "Sn": {"effective_coordination_number": 5.02, "oxygen_bond_angstrom": 2.03, "share_of_its_oxygens_on_Si": 0.35, "share_of_its_oxygens_on_Hf": 0.48}}, "Si_O_Si_bridges": 41, "oxygens_on_one_Si": 14, "O_O_bonds": 0}, "structure_from_the_learned_potentials": {"cell_angstrom": [10.5, 10.5, 29.0], "elements": "O O Si O O O O O O Si Si O Si Si Si O O O Si O O O Si O O O Si Si O O Si O O O Si O Si O O Si O O O O O Si O Si O Si Si O O Si Si Si O O O O O Si O O O O Si Si O O O O Hf Hf O Hf O O Hf O Hf O O Hf Hf O Hf O Hf O O O O O O Hf O O O O O Hf O Hf O O Hf Hf O O Hf O O O O O O O O O Hf O O O O Hf O O Hf Hf Hf O O Hf O Hf Hf O O O O O Hf O Sn O O Ga O O O O O Sn O Sn O O Sn Ga O O O Sn O Sn O", "tags": "10000100011111010100010000011110100100011101110110011100100100010010101011121212111122212122221111112211112121212221212212112212111122222222112211111111111111111111111", "positions_angstrom": [[5.299, 4.202, 10.123], [2.27, 1.735, 8.341], [4.449, 5.534, 6.143], [8.019, 7.15, 5.151], [8.524, 3.012, 6.375], [9.934, 5.664, 10.196], [5.318, 6.712, 5.402], [0.569, 9.319, 8.591], [6.514, 10.289, 7.641], [2.996, 0.79, 9.478], [3.345, 6.366, 11.902], [5.906, 8.768, 9.761], [1.433, 0.406, 12.263], [2.454, 0.125, 14.971], [6.81, 8.898, 8.458], [6.615, 0.884, 12.108], [5.598, 1.404, 5.778], [8.337, 9.037, 9.067], [6.651, 0.181, 6.043], [6.735, 7.722, 7.348], [9.37, 0.597, 7.794], [4.635, 2.414, 12.133], [8.494, 4.187, 7.488], [1.124, 5.967, 8.266], [9.398, 8.479, 6.842], [2.342, 7.92, 7.12], [1.857, 1.486, 6.753], [9.878, 3.999, 10.071], [4.51, 1.157, 9.986], [1.442, 3.278, 17.598], [8.23, 3.765, 12.654], [7.057, 4.287, 8.188], [4.089, 4.957, 12.239], [2.818, 5.676, 6.049], [5.484, 4.293, 8.533], [0.283, 1.471, 12.63], [4.62, 2.615, 6.276], [8.17, 0.663, 5.606], [8.886, 5.684, 7.072], [5.359, 8.516, 11.255], [3.289, 9.21, 15.258], [6.55, 8.007, 12.26], [1.88, 10.378, 6.521], [3.091, 7.044, 13.31], [2.06, 0.682, 10.804], [1.054, 5.559, 9.848], [4.791, 5.529, 7.738], [1.499, 3.883, 16.01], [4.638, 9.88, 11.818], [1.972, 9.331, 7.754], [1.638, 6.504, 6.8], [0.781, 9.391, 12.399], [6.19, 9.492, 14.727], [5.179, 3.9, 11.716], [9.27, 1.555, 6.471], [6.573, 7.714, 5.729], [2.06, 6.226, 10.903], [0.367, 1.914, 6.194], [4.869, 4.063, 5.543], [6.654, 4.113, 12.408], [4.868, 2.918, 7.877], [9.285, 6.987, 6.189], [3.149, 9.836, 8.746], [8.904, 3.385, 11.205], [9.59, 3.572, 8.516], [6.321, 9.27, 5.256], [5.071, 0.947, 11.515], [9.541, 9.507, 8.098], [4.317, 7.324, 11.05], [3.066, 2.214, 5.956], [1.032, 3.914, 10.134], [0.346, 6.641, 5.798], [4.793, 4.482, 19.668], [8.336, 4.486, 19.633], [10.034, 0.582, 20.06], [3.088, 0.82, 22.312], [6.559, 0.523, 20.276], [8.338, 9.912, 21.833], [4.947, 9.907, 19.701], [6.587, 7.507, 23.847], [9.973, 1.866, 18.236], [10.177, 3.302, 19.787], [10.042, 5.829, 20.218], [10.038, 7.24, 18.693], [10.088, 6.068, 22.323], [3.084, 4.694, 23.797], [8.341, 3.403, 23.42], [1.212, 5.916, 18.348], [4.839, 8.655, 23.417], [3.319, 6.81, 16.49], [1.339, 7.184, 22.031], [4.836, 1.938, 22.027], [4.838, 7.186, 22.029], [3.086, 9.944, 23.78], [2.962, 4.448, 15.574], [8.267, 9.909, 19.708], [4.251, 3.576, 17.864], [8.366, 8.486, 18.171], [0.847, 10.329, 15.145], [1.222, 8.393, 18.126], [10.086, 7.506, 23.846], [3.088, 6.067, 22.323], [8.098, 0.894, 18.295], [1.311, 4.443, 19.726], [0.254, 4.936, 15.856], [9.527, 1.671, 16.312], [6.587, 6.07, 22.32], [3.067, 1.922, 18.346], [10.092, 2.253, 23.84], [1.333, 0.776, 18.264], [8.338, 8.658, 23.418], [5.329, 8.808, 17.768], [8.343, 4.662, 21.84], [1.342, 1.938, 22.021], [1.333, 9.91, 21.833], [8.904, 10.417, 14.147], [6.59, 9.95, 23.789], [3.159, 0.617, 20.094], [4.843, 9.911, 21.834], [10.093, 4.696, 23.798], [1.34, 9.797, 19.668], [3.088, 2.25, 23.847], [2.97, 3.247, 19.917], [8.319, 2.478, 13.723], [4.834, 4.66, 21.841], [4.837, 3.403, 23.422], [8.333, 6.023, 18.297], [6.588, 4.697, 23.791], [2.866, 7.098, 18.438], [4.96, 10.162, 16.351], [6.688, 7.244, 18.581], [0.733, 7.358, 14.713], [8.336, 7.187, 22.029], [10.09, 0.819, 22.314], [6.588, 2.256, 23.843], [1.338, 8.654, 23.418], [6.588, 0.821, 22.315], [3.09, 7.504, 23.849], [10.087, 9.948, 23.788], [8.339, 1.938, 22.027], [3.285, 0.96, 16.109], [3.1, 5.833, 20.12], [1.341, 3.402, 23.419], [1.338, 4.658, 21.838], [6.743, 7.647, 14.165], [3.23, 8.648, 19.667], [1.294, 2.679, 14.953], [2.613, 7.441, 14.962], [6.335, 3.926, 16.248], [4.938, 6.05, 18.23], [10.1, 8.604, 20.09], [8.592, 3.408, 17.94], [6.344, 1.172, 15.853], [7.117, 0.771, 14.022], [4.89, 0.842, 18.103], [10.247, 8.953, 14.022], [9.047, 4.966, 13.343], [6.491, 3.353, 19.366], [10.172, 1.668, 14.506], [9.932, 5.91, 14.598], [8.758, 7.51, 14.413], [6.546, 8.53, 20.039], [6.576, 5.794, 20.172], [4.693, 5.032, 16.356], [5.847, 6.537, 15.437], [6.86, 2.442, 17.505], [2.635, 0.534, 13.411]]}, "structure_after_r2SCAN": {"cell_angstrom": [10.5, 10.5, 29.0], "elements": "O O Si O O O O O O Si Si O Si Si Si O O O Si O O O Si O O O Si Si O O Si O O O Si O Si O O Si O O O O O Si O Si O Si Si O O Si Si Si O O O O O Si O O O O Si Si O O O O Hf Hf O Hf O O Hf O Hf O O Hf Hf O Hf O Hf O O O O O O Hf O O O O O Hf O Hf O O Hf Hf O O Hf O O O O O O O O O Hf O O O O Hf O O Hf Hf Hf O O Hf O Hf Hf O O O O O Hf O Sn O O Ga O O O O O Sn O Sn O O Sn Ga O O O Sn O Sn O", "tags": "10000100011111010100010000011110100100011101110110011100100100010010101011121212111122212122221111112211112121212221212212112212111122222222112211111111111111111111111", "positions_angstrom": [[5.199, 4.217, 10.092], [2.27, 1.735, 8.341], [4.449, 5.534, 6.143], [8.019, 7.15, 5.151], [8.524, 3.012, 6.375], [9.77, 5.815, 10.049], [5.318, 6.712, 5.402], [0.569, 9.319, 8.591], [6.514, 10.289, 7.641], [2.988, 0.799, 9.432], [3.207, 6.5, 11.776], [5.898, 8.825, 9.756], [1.18, 0.658, 12.038], [2.105, 0.436, 14.743], [6.81, 8.898, 8.458], [6.515, 1.005, 11.948], [5.598, 1.404, 5.778], [8.337, 9.033, 9.068], [6.651, 0.181, 6.043], [6.735, 7.722, 7.348], [9.37, 0.597, 7.794], [4.472, 2.459, 12.096], [8.494, 4.187, 7.488], [1.124, 5.967, 8.266], [9.398, 8.479, 6.842], [2.342, 7.92, 7.12], [1.857, 1.486, 6.753], [9.734, 4.144, 10.047], [4.481, 1.219, 9.905], [1.124, 3.738, 17.248], [7.935, 4.091, 12.507], [7.057, 4.287, 8.188], [3.755, 4.997, 12.058], [2.818, 5.676, 6.049], [5.484, 4.293, 8.533], [0.017, 1.734, 12.322], [4.62, 2.615, 6.276], [8.17, 0.663, 5.606], [8.886, 5.684, 7.072], [5.213, 8.573, 11.185], [2.98, 9.554, 14.973], [6.312, 8.023, 12.269], [1.88, 10.378, 6.521], [3.222, 7.234, 13.196], [1.968, 0.793, 10.668], [0.908, 5.699, 9.855], [4.791, 5.529, 7.738], [1.181, 4.27, 15.663], [4.508, 9.956, 11.744], [1.972, 9.331, 7.754], [1.638, 6.504, 6.8], [0.509, 9.658, 12.152], [5.927, 9.867, 14.556], [4.928, 3.974, 11.663], [9.27, 1.555, 6.471], [6.573, 7.714, 5.729], [1.819, 6.48, 10.922], [0.367, 1.914, 6.194], [4.869, 4.063, 5.543], [6.338, 4.339, 12.394], [4.868, 2.918, 7.877], [9.285, 6.987, 6.189], [3.149, 9.836, 8.746], [8.605, 3.644, 11.083], [9.59, 3.572, 8.516], [6.321, 9.27, 5.256], [4.97, 1.019, 11.433], [9.541, 9.507, 8.098], [4.197, 7.373, 10.854], [3.066, 2.214, 5.956], [0.872, 4.084, 10.276], [0.346, 6.641, 5.798], [4.338, 4.935, 19.362], [7.886, 4.954, 19.252], [9.541, 1.051, 19.69], [2.613, 1.306, 21.929], [6.088, 0.98, 19.906], [7.862, 10.398, 21.45], [4.5, 10.347, 19.356], [6.111, 7.993, 23.464], [9.451, 2.288, 17.901], [9.724, 3.79, 19.366], [9.579, 6.31, 19.83], [9.579, 7.705, 18.297], [9.612, 6.554, 21.94], [2.608, 5.18, 23.414], [7.866, 3.889, 23.037], [0.772, 6.394, 17.968], [4.364, 9.141, 23.034], [2.929, 7.163, 16.176], [0.864, 7.67, 21.648], [4.361, 2.425, 21.643], [4.363, 7.672, 21.646], [2.61, 10.43, 23.397], [2.633, 4.823, 15.196], [7.782, 10.332, 19.326], [3.911, 3.947, 17.542], [7.906, 8.929, 17.746], [0.515, 10.612, 14.904], [0.769, 8.865, 17.734], [9.611, 7.992, 23.463], [2.612, 6.553, 21.94], [7.602, 1.31, 17.924], [0.858, 4.924, 19.347], [-0.073, 5.298, 15.55], [9.203, 1.985, 15.977], [6.112, 6.556, 21.937], [2.625, 2.36, 18.019], [9.616, 2.74, 23.457], [0.865, 1.258, 17.933], [7.862, 9.144, 23.035], [4.757, 9.232, 17.451], [7.867, 5.148, 21.457], [0.866, 2.424, 21.638], [0.858, 10.396, 21.45], [8.637, 10.725, 13.849], [6.115, 10.436, 23.406], [2.717, 1.093, 19.712], [4.368, 10.397, 21.451], [9.617, 5.182, 23.414], [0.864, 10.259, 19.289], [2.612, 2.736, 23.464], [2.518, 3.733, 19.563], [8.083, 2.814, 13.555], [4.358, 5.146, 21.458], [4.362, 3.889, 23.038], [7.903, 6.449, 17.885], [6.113, 5.183, 23.408], [2.421, 7.576, 18.105], [4.588, 10.588, 16.057], [6.236, 7.652, 18.104], [0.518, 7.641, 14.204], [7.861, 7.673, 21.646], [9.614, 1.305, 21.93], [6.112, 2.743, 23.46], [0.863, 9.14, 23.035], [6.112, 1.307, 21.932], [2.615, 7.99, 23.466], [9.612, 10.434, 23.405], [7.864, 2.424, 21.644], [2.866, 1.311, 15.877], [2.621, 6.315, 19.762], [0.865, 3.889, 23.036], [0.863, 5.145, 21.455], [6.495, 7.996, 14.19], [2.729, 9.129, 19.336], [0.978, 3.061, 14.61], [2.332, 7.794, 14.617], [5.874, 4.323, 15.862], [4.446, 6.46, 17.946], [9.621, 9.078, 19.683], [8.055, 3.802, 17.575], [5.947, 1.615, 15.55], [6.892, 1.126, 13.876], [4.548, 1.334, 17.758], [9.949, 9.267, 13.75], [8.706, 5.364, 13.09], [6.039, 3.814, 19.094], [9.915, 1.98, 14.204], [9.653, 6.275, 14.306], [8.518, 7.871, 14.336], [6.093, 8.98, 19.582], [6.142, 6.274, 19.778], [4.282, 5.448, 16.102], [5.742, 7.102, 15.724], [6.267, 2.875, 17.242], [2.332, 0.852, 13.207]]}, "run_times": ["melt and quench of 2 cells with the learned potential PET-MAD, 64 runs (167 atoms): 2,105 to 6,058 s each on 4 vCPUs (AMD EPYC, Intel Xeon).", "r²SCAN relaxation, 128 runs (167 atoms): 113 to 1,350 s each on 16 vCPUs (AMD EPYC, Intel Xeon).", "HSE06 single point, 4 runs (167 atoms): 551 to 1,048 s each on 16 vCPUs (Intel Xeon)."]}